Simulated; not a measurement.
{"formula": "Rb2NaVF6", "space_group": "R-3m", "property": "refractive index and optical absorption", "method": {"name": "r²SCAN+U by independent particles, moved to HSE06's gap, without excitons, local fields, phonons or spin–orbit coupling", "program": "dft", "known_error": "We have no test on magnets, and in our tests on 54 other crystals with direct gaps over 1.2 eV, it missed the refractive index measured below the gap by 3% on average."}, "notes": ["In a magnet one shift for all transitions is crude, and those within an ion's own shell, which colour many such crystals, are missing.", "The onsets share the error of HSE06's gap. In our tests on 44 magnetic insulators of 3d metals, HSE06 missed the measured gap, mostly an edge of absorption, by 0.7 eV on average, and was usually too wide.", "Coordinates of k are in the reciprocal axes of the conventional cell.", "The remaining notes are on the crystal's structure and ground state.", "In our tests on five chlorides and bromides, the gap in r²SCAN with a U was up to 1.5 eV too narrow. We have tested no fluoride, whose gap may be several eV too narrow.", "r²SCAN+U can choose the wrong magnetic order, or give one to a crystal that really has none.", "With a U, an order of the d orbitals can distort a crystal far more than it really does."], "caution": "The crystal's structure or ground state is in some doubt; see the notes after the results.", "values": {"refractive_index_at_long_wavelengths": 1.47, "electronic_permittivity": 2.16, "refractive_index_at_589_nm": 1.48, "abbe_number": 84, "onset_of_direct_absorption_at_1_per_μm_eV": 3.74, "onset_above_band_gap_eV": 0.12, "onset_of_direct_absorption_at_10_per_μm_eV": 7.51, "direct_absorption_at_589_nm_per_μm": 0, "efficiency_of_an_ideal_solar_cell_0.5_μm_thick_by_direct_absorption_percent": 0.2}, "structure": {"cell": {"a": 5.963, "c": 14.672}, "sites": [["Rb", "6c", 0, 0, 0.2492], ["Na", "3a", 0, 0, 0], ["V", "3b", 0, 0, 0.5], ["F", "18h", 0.1539, 0.8461, 0.577]], "relaxed_in": "r²SCAN+U (U = 1 eV on V)", "starting_structure": "a measured one from the Crystallography Open Database"}, "ground_state": {"method": "r²SCAN+U", "program": "dft", "energy_above_hull_meV_per_atom": 0, "magnetic_order": "ferromagnetic", "kind_of_order_is_decided_in_this_method": false}, "notes_on_the_results": {"notes": ["Every transition is moved up by 1.83 eV, which makes the least direct gap 3.70 eV, as in HSE06. The band gap in HSE06 is 3.62 eV, and without phonons nothing is absorbed between the two.", "The transition across r²SCAN+U's least direct gap, at the zone-boundary point k = (0, 0.5, 1), is forbidden or nearly so: its Kane energy 2|p|²/m is under 0.01 eV. No transition at that point up to 3.0 eV higher has a mean Kane energy of 1 eV.", "The polarisations' onsets lie close together: their spread, from where one reaches 1 per μm to where all do, is 0.01 eV.", "Up to 11 eV, the mean ε₂, smoothed, has peaks of 0.78 at 7.8 eV, 0.66 at 9.0 eV and 1.9 at 10.1 eV.", "The remaining notes are on the crystal's structure and ground state.", "The crystal's structure is within 0.1 Å of space group Fm-3m.", "The crystal's relaxation began in space group Fm-3m with 10 atoms in the primitive cell, and didn't keep that symmetry.", "The magnetic order is undecided, since the lowest states are too close to rank with confidence.", "The gap depends on the order: in r²SCAN+U and on the same k-points, another state, with opposed spins and no net moment, has a gap that is 0.06 eV wider."]}, "run_times": {"this_property": ["HSE06 single point (10 atoms, 4×4×4 k-mesh, spin-polarised): 17 s on 16 vCPUs (AMD EPYC).", "r²SCAN+U single point with independent-particle optics, 2 runs (10 atoms, 400 k-points, spin-polarised): 30 s (1 k-point for the optics, 21 empty bands) and 5.0 min (38 empty bands) on 4 vCPUs (AMD EPYC).", "Together these used 27 vCPU-minutes."]}}